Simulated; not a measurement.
{"formula": "CuH4P2O6", "space_group": "P2_1/c", "property": "band gap", "method": {"name": "HSE06, without phonons or spin–orbit coupling", "program": "dft", "known_error": "In our tests on nine magnetic oxides of copper, HSE06's gap was always wider than the measured one, by 1.4 eV on average."}, "notes": ["Whether the gap is direct is judged in the zone of the magnetic cell, which is twice as large as the crystal's primitive cell and folds its bands.", "Excitations within a partly filled d shell can absorb light far below this gap.", "The remaining notes are on the crystal's structure and ground state.", "r²SCAN binds monovalent Cu in oxides too weakly against divalent Cu and the metal, by about 0.1 eV for each Cu atom in our test against measurement. So it makes Cu₂O unstable against CuO and Cu, though the real one is stable.", "r²SCAN can choose the wrong magnetic order, or give one to a crystal that really has none."], "values": {"band_gap_eV": 4.47, "gap_type": "direct", "least_direct_gap_eV": 4.47, "sizes_of_the_largest_moments_within_atomic_spheres_μB": {"Cu": 0.79}}, "structure": {"cell": {"a": 7.506, "b": 9.961, "c": 7.426, "beta": 99.48}, "sites": [["Cu", "4e", 0.1932, 0.0823, 0.0701], ["H", "4e", 0.0115, 0.6212, 0.9195], ["H", "4e", 0.255, 0.6482, 0.3426], ["H", "4e", 0.3748, 0.0861, 0.4662], ["H", "4e", 0.4743, 0.6806, 0.633], ["P", "4e", 0.0362, 0.7034, 0.7734], ["P", "4e", 0.453, 0.0683, 0.7712], ["O", "4e", 0.027, 0.6161, 0.6031], ["O", "4e", 0.1011, 0.1843, 0.2537], ["O", "4e", 0.236, 0.7464, 0.3228], ["O", "4e", 0.3142, 0.0074, 0.877], ["O", "4e", 0.356, 0.1253, 0.585], ["O", "4e", 0.4007, 0.0316, 0.26]], "relaxed_in": "r²SCAN", "starting_structure": "a measured one from the Crystallography Open Database"}, "ground_state": {"method": "r²SCAN", "program": "dft", "energy_above_hull_meV_per_atom": 98, "band_gap_eV": 1.79, "magnetic_order": "antiferromagnetic"}, "run_times": {"this_property": ["HSE06 single point with band energies (104 atoms, 4 k-points, bands at 6 k-points, spin-polarised): 2.1 min on 32 vCPUs (AMD EPYC)."]}}